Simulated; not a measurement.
{"formula": "Ba4PtSi3", "space_group": "Pmm2", "property": "plasma frequency and Fermi velocity", "method": {"name": "r²SCAN", "program": "The DFT code and BoltzTraP2 26.3.1", "known_error": "In our tests on 28 metals, its plasma frequencies missed the measured ones by 13% in the median and were mostly too high, most of all in the magnets Fe and FeSn, at 1.7 and 2.6 times the measured."}, "notes": ["BoltzTraP2 interpolated the bands from 2418 irreducible k-points. The sums over the Fermi surface are at 300 K, without spin–orbit coupling. The plasma frequency is Drude's, unscreened. All electrons are taken to have one mean free path λ, which isn't calculated. Correlations that make electrons heavier are left out."], "values": {"plasma_frequency_eV": 2.05, "rms_fermi_velocity_1e5_m_per_s": 3.16, "resistivity_times_mean_free_path_1e-16_ohm_m2": 44.2, "lowest_plasma_frequency_eV": 0.67, "highest_plasma_frequency_eV": 3.24, "resistivity_times_mean_free_path_along_best_axis_1e-16_ohm_m2": 19.4, "resistivity_times_mean_free_path_along_worst_axis_1e-16_ohm_m2": 239}, "structure": {"cell": {"a": 4.28, "b": 5.059, "c": 11.71}, "sites": [["Ba", "1a", 0, 0, 0], ["Ba", "1b", 0, 0.5, 0.4944], ["Ba", "1c", 0.5, 0, 0.7132], ["Ba", "1d", 0.5, 0.5, 0.2106], ["Pt", "1a", 0, 0, 0.3068], ["Si", "1b", 0, 0.5, 0.797], ["Si", "1c", 0.5, 0, 0.396], ["Si", "1d", 0.5, 0.5, 0.9129]], "relaxed_in": "r²SCAN", "starting_structure": "a calculated one from the Alexandria database"}, "ground_state": {"method": "r²SCAN", "program": "dft", "energy_above_hull_meV_per_atom": 91, "magnetic_order": "none"}, "notes_on_the_results": {"notes": ["The plasma frequency is 3.24 eV along a, 1.32 along b and 0.67 along c, with a root mean square of 2.05. On their own k-mesh, these sums have 0.51 states per eV and atom at the Fermi level.", "The resistivity times λ is 19.4 × 10⁻¹⁶ Ω m² along a, 82.8 along b and 239 along c, with a harmonic mean of 44.2."]}, "run_times": {"this_property": ["r²SCAN single point with band energies (8 atoms, 168 k-points, bands at 64 k-points): 18 s on 4 vCPUs (AMD EPYC).", "r²SCAN single point with band energies, 9 runs (8 atoms, 168 k-points): from 12 s (bands at 320 k-points) to 44 s (bands at 1,209 k-points) on 16 vCPUs, summing to 3.7 min.", "BoltzTraP2, band interpolation and Boltzmann transport, 5 runs (8 atoms, 5 bands): from 4 s (64 irreducible k-points) to 51 s (2,418 irreducible k-points) on 4 vCPUs (AMD EPYC), summing to 75 s.", "Together these used 66 vCPU-minutes."]}}